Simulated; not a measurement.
{"formula": "Na2Ru3O8", "space_group": "C2/m", "property": "band gap", "method": {"name": "HSE06, without phonons or spin–orbit coupling", "program": "dft", "known_error": "In our one test on a magnet of a 4d or 5d metal HSE06's gap was about 2 eV wider than the measured one, and in 44 magnetic insulators of 3d metals it missed by 0.7 eV on average."}, "notes": ["Whether the gap is direct is judged in the zone of the magnetic cell, which is twice as large as the crystal's primitive cell and folds its bands.", "The remaining notes are on the crystal's structure and ground state.", "r²SCAN can choose the wrong magnetic order, or give one to a crystal that really has none."], "caution": "Some of these results are doubtful; see the notes after them.", "structure": {"cell": {"a": 11.439, "b": 5.949, "c": 5.154, "beta": 110.88}, "sites": [["Na", "4i", 0.272, 0, 0.8328], ["Ru", "2a", 0, 0, 0], ["Ru", "4h", 0, 0.2724, 0.5], ["O", "4i", 0.0926, 0, 0.4031], ["O", "4i", 0.3864, 0, 0.5385], ["O", "8j", 0.0952, 0.2272, 0.8887]], "relaxed_in": "r²SCAN", "starting_structure": "a calculated one from the Alexandria database"}, "values": {"band_gap_eV": 1.53, "gap_type": "indirect, but nearly direct", "least_direct_gap_eV": 1.54}, "ground_state": {"method": "r²SCAN", "program": "dft", "energy_above_hull_meV_per_atom": 55, "band_gap_eV": 0.37, "magnetic_order": "antiferromagnetic", "kind_of_order_is_decided_in_this_method": false}, "notes_on_the_results": {"notes": ["HSE06 can hold up moments and open a false gap in a compound of a 4d or 5d metal that is really a metal, as many ruthenates and molybdates are.", "The remaining notes are on the crystal's structure and ground state.", "The magnetic order is undecided, since the lowest states are too close to rank with confidence.", "The ground state leaves out spin–orbit coupling, which is strong on Ru, and can change or remove the moments, and with them the order and any gap."]}, "run_times": {"this_property": ["HSE06 single point with band energies (26 atoms, 24 k-points, bands at 7 k-points, spin-polarised): 86 s on 16 vCPUs (Intel Xeon)."]}}